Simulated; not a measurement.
{"material": "amorphous Si₆₂Li₂₀P₁₃Mg₅ oxide", "family": "silicate glasses and oxynitrides", "design": {"base": "Si", "second": "Li", "second_percent": 20, "third": "P", "third_percent": 13, "fourth": "Mg", "fourth_percent": 5, "nitrogen": 0}, "nominal_atomic_percent": {"Li": 7.37, "Mg": 1.84, "O": 63.17, "P": 4.79, "Si": 22.84}, "method": "One cell of this glass, which learned potentials quenched from the melt and DFT then relaxed. One cell's values scatter about the glass's. Springs kept the hot anions from pairing. So fast a quench leaves more disorder than a real glass has, and the composition may really crystallise or unmix. VASP then calculated the cells in r²SCAN+rVV10 at one k-point, without spin. A cell counts as relaxed if no force is over 0.15 eV/Å. A learned potential proposes how the ions follow a strain or a field, and directions in which it slides are pinned. That can leave one cell's modulus a fifth too high. The moduli are Voigt's averages, an upper bound. Neighbours are counted within 1.32 times the cation's usual distance to its three nearest anions, and their means are over the cations. The mean bond length averages each kind of bond's median. The formation energy is from the elements' crystals and molecules, whose runs had their own cutoff and k-meshes, with no correction. The electrons' responses are plain r²SCAN's. The spectrum is of independent electrons on a finer mesh, with the empty bands raised by HSE06's shift. Tauc's line is fitted where α is 30,000 to 200,000 per cm, and no gap is given where it ends well below the cells' lowest transitions. The index is at 633 nm, from ε∞ in a finite field, with that spectrum's dispersion.", "check_against_measurements": {"summary": "Against measurements on dense films and bulk glasses of oxides and oxynitrides, this method's mean error, and its root-mean-square error in a change, were: density 1% low and 5% (45 cases); Young's modulus 18% low and 21% (29 cases); index 1% high and 3% (34 cases); dielectric constant κ 3% low and 37% (76 cases); Tauc gap 13% low and 23% (31 cases, and 1 with no value). Over amorphous materials of all sorts, they were 1% high and 2% for 50 bond lengths, and 1% high and 13% for 53 coordination numbers. No formation energy or thermal conductivity was compared.", "properties": {"density": {"bar": "met", "least_change_taken_as_resolved": "12%"}, "Young's modulus": {"bar": "missed, with an error in a change of 21% (23% among films), against a bar of 11% and 64% for predicting no change", "least_change_taken_as_resolved": "26%"}, "refractive index": {"bar": "missed, with an error in a change of 4.1% among films, against a bar of 3.5% and 19% for predicting no change", "least_change_taken_as_resolved": "7%"}, "dielectric constant κ": {"bar": "missed, with an error in a change of 37% (45% among films), against a bar of 15% and 90% for predicting no change", "least_change_taken_as_resolved": "45%"}, "Tauc gap": {"bar": "missed, with an error in a change of 23%, against a bar of 9% and 39% for predicting no change", "least_change_taken_as_resolved": "26%"}, "mean bond length": {"bar": "missed, with an error in a change of 2.7% among films, against a bar of 2% and 22% for predicting no change", "least_change_taken_as_resolved": "4%"}, "mean coordination number": {"bar": "missed, with an error in a change of 13% (15% among films), against a bar of 10% and 69% for predicting no change", "least_change_taken_as_resolved": "17%"}}}, "atoms_in_the_cell": {"Li": 7, "Mg": 1, "O": 63, "P": 5, "Si": 23}, "density_g_per_cm3": 2.432, "youngs_modulus_gpa": 66.975, "mean_coordination": 4.083, "mean_bond_length_angstrom": 1.704, "formation_energy_ev_per_atom": -2.815, "bulk_modulus_gpa": 36.903, "shear_modulus_gpa": 27.964, "failures": [], "structure_from_the_learned_potential": {"cubic_cell_side_angstrom": 10.875, "positions_angstrom": {"Li": [[8.032, 4.44, 7.491], [6.979, 2.312, 9.758], [2.997, 3.272, 2.605], [10.831, 3.375, 5.86], [4.418, 9.747, 2.171], [5.024, 8.237, 10.558], [5.616, 5.633, 9.742]], "Mg": [[1.442, 0.717, 1.687]], "O": [[6.192, 0.81, 2.6], [8.514, 10.511, 4.472], [1.843, 2.041, 6.764], [5.268, 7.477, 5.897], [9.974, 5.86, 2.793], [4.991, 8.087, 1.651], [9.872, 3.626, 7.503], [1.899, 5.438, 10.804], [0.909, 3.707, 9.167], [2.724, 2.931, 4.57], [4.808, 1.412, 10.167], [6.321, 3.947, 10.346], [8.25, 2.191, 3.41], [6.806, 3.147, 7.19], [1.358, 7.916, 6.845], [1.5, 4.936, 3.27], [6.661, 8.798, 4.101], [3.439, 0.661, 5.418], [3.687, 5.806, 1.679], [4.197, 9.812, 9.563], [6.113, 3.4, 2.215], [10.258, 9.756, 6.326], [1.533, 10.395, 7.598], [10.358, 3.499, 3.977], [1.611, 9.798, 5.016], [8.163, 0.286, 6.991], [5.804, 10.076, 6.319], [5.232, 4.836, 5.838], [7.927, 9.876, 1.977], [10.858, 3.858, 1.342], [3.182, 6.286, 4.864], [7.717, 1.326, 0.385], [6.313, 7.451, 9.474], [0.436, 7.921, 9.995], [3.943, 6.644, 10.186], [2.832, 10.835, 2.843], [9.561, 3.093, 9.966], [3.446, 3.659, 9.625], [5.437, 6.184, 3.607], [5.906, 10.325, 0.371], [4.159, 9.305, 4.405], [7.725, 6.222, 7.771], [9.921, 5.641, 10.5], [2.258, 5.651, 8.103], [9.986, 1.444, 5.352], [5.942, 2.538, 4.669], [4.237, 2.621, 6.636], [10.705, 8.167, 1.624], [2.262, 7.712, 0.93], [0.909, 5.522, 5.842], [2.713, 2.185, 0.92], [1.194, 10.158, 0.436], [9.14, 8.148, 3.663], [0.853, 7.355, 3.951], [7.5, 8.742, 7.673], [10.852, 1.531, 8.467], [2.445, 1.299, 9.285], [6.358, 0.091, 8.824], [6.301, 5.827, 1.211], [8.333, 4.196, 1.184], [8.791, 7.762, 9.459], [10.595, 6.321, 8.094], [10.747, 1.173, 2.741]], "P": [[5.228, 10.792, 9.922], [10.468, 3.022, 8.717], [3.08, 2.119, 5.756], [7.502, 7.448, 8.581], [2.994, 6.452, 0.441]], "Si": [[5.507, 8.925, 5.21], [1.668, 6.045, 4.466], [3.328, 2.163, 10.335], [9.815, 1.931, 3.738], [10.859, 4.511, 2.824], [0.916, 8.637, 0.508], [7.09, 0.247, 1.302], [6.643, 2.25, 3.24], [6.928, 10.239, 7.464], [6.719, 4.267, 0.959], [9.259, 0.059, 5.823], [9.647, 4.225, 0.321], [0.96, 9.424, 6.432], [5.704, 3.294, 6.11], [1.072, 6.379, 7.236], [2.221, 4.667, 9.38], [5.186, 6.6, 2.073], [2.951, 10.381, 4.333], [4.794, 6.16, 5.076], [10.154, 6.91, 9.538], [10.394, 7.419, 2.996], [8.051, 9.326, 3.487], [1.506, 1.033, 8.059]]}}, "structure_relaxed_by_dft": {"cubic_cell_side_angstrom": 10.87, "positions_angstrom": {"Li": [[8.048, 4.444, 7.446], [6.972, 2.309, 9.744], [2.993, 3.297, 2.627], [0.025, 3.441, 5.836], [4.401, 9.757, 2.174], [5.025, 8.238, 10.552], [5.61, 5.63, 9.738]], "Mg": [[1.443, 0.72, 1.674]], "O": [[6.191, 0.804, 2.604], [8.512, 10.498, 4.472], [1.844, 2.043, 6.777], [5.252, 7.477, 5.906], [9.981, 5.855, 2.757], [4.99, 8.091, 1.661], [9.885, 3.627, 7.477], [1.904, 5.439, 10.803], [0.895, 3.709, 9.171], [2.709, 2.966, 4.6], [4.803, 1.407, 10.16], [6.283, 3.933, 10.36], [8.25, 2.186, 3.419], [6.804, 3.128, 7.211], [1.358, 7.903, 6.831], [1.506, 4.927, 3.247], [6.655, 8.787, 4.113], [3.423, 0.681, 5.4], [3.688, 5.808, 1.683], [4.194, 9.808, 9.546], [6.111, 3.398, 2.235], [10.252, 9.743, 6.328], [1.533, 10.387, 7.601], [10.357, 3.504, 3.962], [1.607, 9.795, 5.012], [8.165, 0.291, 6.996], [5.797, 10.081, 6.32], [5.233, 4.825, 5.84], [7.911, 9.858, 1.979], [10.853, 3.837, 1.318], [3.179, 6.271, 4.867], [7.716, 1.315, 0.382], [6.319, 7.442, 9.472], [0.444, 7.912, 9.987], [3.947, 6.641, 10.188], [2.827, 10.834, 2.83], [9.534, 3.106, 9.932], [3.444, 3.656, 9.616], [5.436, 6.181, 3.617], [5.888, 10.322, 0.372], [4.155, 9.313, 4.402], [7.723, 6.228, 7.758], [9.912, 5.643, 10.496], [2.255, 5.643, 8.095], [9.991, 1.439, 5.351], [5.938, 2.52, 4.683], [4.233, 2.613, 6.644], [10.711, 8.174, 1.619], [2.265, 7.707, 0.928], [0.906, 5.496, 5.834], [2.72, 2.196, 0.931], [1.213, 10.161, 0.423], [9.13, 8.128, 3.654], [0.851, 7.34, 3.946], [7.481, 8.738, 7.671], [10.841, 1.533, 8.473], [2.437, 1.299, 9.296], [6.353, 0.086, 8.827], [6.305, 5.825, 1.226], [8.323, 4.183, 1.177], [8.787, 7.764, 9.444], [10.586, 6.312, 8.085], [10.757, 1.178, 2.745]], "P": [[5.22, 10.787, 9.915], [10.46, 3.026, 8.698], [3.071, 2.13, 5.764], [7.501, 7.446, 8.573], [2.998, 6.452, 0.445]], "Si": [[5.494, 8.924, 5.215], [1.668, 6.028, 4.454], [3.328, 2.168, 10.336], [9.819, 1.933, 3.744], [10.859, 4.503, 2.796], [0.925, 8.639, 0.498], [7.082, 0.237, 1.302], [6.642, 2.243, 3.253], [6.927, 10.242, 7.464], [6.708, 4.26, 0.971], [9.259, 0.057, 5.823], [9.634, 4.218, 0.308], [0.961, 9.417, 6.431], [5.702, 3.28, 6.123], [1.067, 6.367, 7.225], [2.215, 4.661, 9.377], [5.187, 6.6, 2.083], [2.942, 10.385, 4.326], [4.79, 6.151, 5.085], [10.151, 6.908, 9.53], [10.392, 7.413, 2.983], [8.044, 9.31, 3.491], [1.5, 1.03, 8.067]]}}, "run_times": ["melt and quench on the learned potential PET-MAD-S 1.6 (with VASP's single points, to correct its pressure), 6 runs (98 to 101 atoms): 7,318 to 8,178 s each on 4 vCPUs (AMD EPYC).", "r²SCAN+rVV10 relaxation in VASP, 6 runs (98 to 101 atoms): 190 to 360 s each on 16 vCPUs (AMD EPYC, Intel Xeon).", "r²SCAN response to a field in VASP, 4 runs (98 to 101 atoms): 604 to 1,355 s each on 16 vCPUs (AMD EPYC, Intel Xeon).", "r²SCAN+rVV10 force constants in VASP, 4 runs (98 to 101 atoms): 477 to 786 s each on 16 vCPUs (AMD EPYC, Intel Xeon).", "r²SCAN+rVV10 elastic constants in VASP, 6 runs (98 to 101 atoms): 766 to 1,385 s each on 16 vCPUs (AMD EPYC, Intel Xeon).", "HSE06 levels in VASP, 4 runs (98 to 101 atoms): 104 to 130 s each on 16 vCPUs (AMD EPYC).", "r²SCAN optical spectrum in VASP, 4 runs (98 to 101 atoms): 330 to 599 s each on 16 vCPUs (AMD EPYC).", "r²SCAN response to a field in VASP (again, by damped steps, as the Born charges had missed their sum rule) (99 atoms): 1,253 s on 16 vCPUs (AMD EPYC)."]}